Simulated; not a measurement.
{"material": "Pnma GeSe(100) on R-3m SrZrN₂(10-14)", "family": "junctions of semiconductors and insulators", "design": {"substrate": "SrZrN2", "film": "GeSe", "fit": 1}, "method": "One abrupt interface between two stoichiometric slabs in vacuum, at 0 K, with the film strained to the substrate. Indices are on the axes of each space group's standard setting. Each crystal was relaxed beforehand in r²SCAN+rVV10 in VASP. The learned potential PET-MAD ranked its faces and endings, and with D3 chose the arrangement, and but for magnetic metals and some other magnets set the film's thinning and inner displacements and each slab's far face, which DFT holds as they are. r²SCAN+rVV10 in our DFT code (PAW, 480 eV, dipole correction) relaxed up to 6 Å on each side of the interface, and the same atoms of each slab alone, for up to three pairs of endings. The values are those of the pair with the highest work of separation less the cost of its two cuts, which is the potential's less what the bare slabs gain in DFT. Band edges are those of the unstrained bulk crystals in HSE06, plus any spin–orbit shift from r²SCAN in VASP, lined up by the atoms' potentials in each slab's middle, and followed to the interface along any field there.", "check_against_measurements": {"summary": "The valence offsets were compared with published measurements on 103 pairs, whatever face was measured, and the conduction offsets on 40, many of them derived from measured gaps. They were 0.91 and 0.93 eV off (root mean square). Half of the valence offsets were within 0.38 eV, but 19 missed by over 1 eV, and the worst by 3.9 eV. Sorted afterwards, those with a face that is said to be made neutral by a partly filled plane, or with a warning of a field, did no better than predicting no change, and those with a gap of over 6 eV were about 1.2 eV off. The work and the dipole are unchecked. About a fifth of the library was added after this comparison: most of its magnets, ordered alloys and semimetals, every crystal of over 24 atoms, and those with Pr, Nd or a noble gas.", "properties": {"valence offset": {"bar": "missed, with a mean error in a change of 0.92 eV, against a bar of 0.35 and 1.76 for predicting no change", "least_change_taken_as_resolved": "0.95 eV"}, "conduction offset": {"bar": "missed, with a mean error in a change of 0.70 eV, against a bar of 0.35 and 1.42 for predicting no change", "least_change_taken_as_resolved": "0.95 eV"}}}, "known_limit": "Our DFT code often warns that a k-mesh, which is shifted off Γ, lacks the crystal's symmetry. For 107 bulk crystals with that warning, the HSE06 gaps were within 0.1 eV of VASP's. Its effect on the slabs is untested.", "warnings": ["Nothing tests how far the two crystals would react in time, or whether this interface could be grown. Other faces, endings or oxygen contents can give very different values."], "caution": "Some of these results are doubtful; see the notes after them.", "substrate": {"formula": "SrZrN2", "space_group": "R-3m", "lattice_lengths_A": [3.37, 3.37, 17.731], "face": "(10-14)", "cells_in_the_ending": 1, "outer_planes_before_relaxing": "SrZrN, N at 0.3 Å, SrZrN at 2.5 Å, N at 2.8 Å", "on_the_relaxed_bare_face": "each element's outermost atom lies at a depth of 0.0 Å for Sr, 0.2 Å for N and 0.4 Å for Zr", "hse06_gap_eV": 1.15, "r2scan_rvv10_gap_without_spin_orbit_coupling_eV": 0.6, "spin_orbit_coupling_included": true, "bare_ionisation_energy_eV": 3.51, "bare_electron_affinity_eV": 2.36}, "film": {"formula": "GeSe", "space_group": "Pnma", "lattice_lengths_A": [10.904, 3.785, 4.571], "face": "(100)", "cells_in_the_ending": 1, "outer_planes_before_relaxing": "GeSe, GeSe at 2.6 Å", "on_the_relaxed_bare_face": "each element's outermost atom lies at a depth of 0.0 Å for Ge and 0.2 Å for Se", "note": "The lattice lengths are the unstrained crystal's, and the bare levels the strained film's.", "hse06_gap_eV": 1.33, "r2scan_rvv10_gap_without_spin_orbit_coupling_eV": 1.04, "spin_orbit_coupling_included": true, "bare_ionisation_energy_eV": 4.98, "bare_electron_affinity_eV": 3.65}, "fit": "4 cells of GeSe(100) on 3 of SrZrN₂(10-14), with [010] along [3-2-1-1], in 71.5 Å² and 200 atoms; the film is strained by +4.7% and −1.3% in the plane and −0.6% along its normal", "values": {"valence_offset_eV": 0.14, "conduction_offset_eV": 0.33, "work_of_separation_J_per_m2": 0.92, "shortest_distance_across_A": 1.85, "interface_dipole_eV": 1.62, "alignment": "between types I and II, as the two valence edges are nearly level"}, "standard_errors": {}, "definitions": {"valence_offset_eV": "The film's valence edge less the substrate's.", "conduction_offset_eV": "The film's conduction edge less the substrate's.", "work_of_separation_J_per_m2": "The energy to part the interface into two relaxed slabs, with the film still strained.", "shortest_distance_across_A": "The shortest distance between an atom of the substrate and one of the film.", "interface_dipole_eV": "How far joining raises the film's levels against the substrate's, from where a common vacuum level puts them."}, "search": ["the learned potential PET-MAD, with D3's dispersion, relaxed 32 placings, and has a work of separation of 0.96 J/m² for this one", "SrZrN₂ ends, before relaxing and in one cell of its face, in SrZrN, N at 0.3 Å, SrZrN at 2.5 Å, N at 2.8 Å", "GeSe ends, before relaxing and in one cell of its face, in GeSe, GeSe at 2.6 Å"], "other_endings": [], "bonding": "shortest distance across 1.85 Å (Ge–N, the film's atom first); contacts within 1.17 times their covalent radii and 0.7 Å of both atoms' shortest: Ge–N 1.4 per nm² at 1.85 Å, Se–Sr 5.6 per nm² at 3.18–3.61 Å, Ge–Sr 4.2 per nm² at 3.22–3.37 Å, Se–Zr 1.4 per nm² at 3.24 Å, Ge–Zr 1.4 per nm² at 3.25 Å", "structure": {"cell_A": [[3.37, 7.076, 0.0], [-6.739, 7.076, 0.0], [0.0, 0.0, 64.0]], "symbols": "N Sr Zr N N Sr Zr N N Sr Zr N N Sr Zr N N Sr Zr N N Sr Zr N N Sr Zr N N Sr Zr N N Sr Zr N N Sr Zr N N Sr Zr N N Sr Zr N N Sr Zr N N Sr Zr N N Sr Zr N N Sr Zr N N Sr Zr N N Sr Zr N N Sr Zr N N Sr Zr N N Sr Zr N N Sr Zr N N Sr Zr N N Sr Zr N N Sr Zr N N Sr Zr N N Sr Zr N N Sr Zr N N Sr Zr N N Sr Zr N Ge Se Se Ge Ge Se Se Ge Ge Se Se Ge Ge Se Se Ge Ge Se Se Ge Ge Se Se Ge Ge Se Se Ge Ge Se Se Ge Ge Se Se Ge Ge Se Se Ge Ge Se Se Ge Ge Se Se Ge Ge Se Se Ge Ge Se Se Ge Ge Se Se Ge Ge Se Se Ge Ge Se Se Ge Ge Se Se Ge Ge Se Se Ge Ge Se Se Ge", "substrate_atoms": 120, "positions_from_the_learned_potential_A": [[-0.01, 8.83, 7.41], [-5.05, 6.74, 7.18], [-1.68, 10.27, 7.61], [-3.38, 4.77, 7.62], [-1.69, 10.39, 9.69], [0.0, 8.35, 9.86], [-3.37, 4.92, 9.82], [-5.06, 6.38, 9.98], [-3.37, 4.93, 12.11], [-1.68, 10.0, 12.27], [-5.05, 6.46, 12.27], [-0.0, 7.98, 12.43], [-5.05, 6.54, 14.55], [-3.37, 4.52, 14.71], [-0.0, 8.06, 14.71], [-1.68, 9.59, 14.87], [-0.0, 8.14, 16.98], [-5.05, 6.13, 17.15], [-1.68, 9.67, 17.15], [-3.37, 4.11, 17.31], [-1.68, 9.75, 19.42], [-0.0, 7.73, 19.58], [-3.37, 4.2, 19.58], [-5.05, 5.72, 19.74], [-3.37, 4.28, 21.86], [-1.68, 9.34, 22.02], [-5.05, 5.8, 22.02], [-0.0, 7.32, 22.18], [-5.05, 5.88, 24.3], [-3.37, 3.87, 24.46], [-0.0, 7.4, 24.46], [-1.68, 8.93, 24.62], [0.01, 7.48, 26.72], [-5.04, 5.52, 26.88], [-1.68, 8.92, 26.88], [0.01, 10.53, 27.01], [-1.7, 9.07, 29.06], [-3.42, 7.09, 29.76], [-3.21, 10.53, 29.14], [-1.7, 12.05, 29.27], [-3.38, 8.83, 7.41], [1.68, 6.74, 7.18], [-5.05, 10.27, 7.61], [-3.38, 11.84, 7.62], [-5.06, 10.39, 9.69], [-3.37, 8.35, 9.86], [-3.37, 12.0, 9.82], [1.68, 6.38, 9.98], [-3.37, 12.01, 12.11], [-5.05, 10.0, 12.27], [1.68, 6.46, 12.27], [-3.37, 7.98, 12.43], [1.68, 6.54, 14.55], [-3.37, 11.6, 14.71], [-3.37, 8.06, 14.71], [-5.05, 9.59, 14.87], [-3.37, 8.14, 16.98], [1.68, 6.13, 17.15], [-5.05, 9.67, 17.15], [-3.37, 11.19, 17.31], [-5.05, 9.75, 19.42], [-3.37, 7.73, 19.58], [-3.37, 11.27, 19.58], [1.68, 5.72, 19.74], [-3.37, 11.35, 21.86], [-5.05, 9.34, 22.02], [1.68, 5.8, 22.02], [-3.37, 7.32, 22.18], [1.68, 5.88, 24.3], [-3.37, 10.94, 24.46], [-3.37, 7.4, 24.46], [-5.05, 8.93, 24.62], [-3.36, 7.49, 26.71], [1.69, 5.52, 27.01], [-5.06, 8.97, 26.94], [-3.36, 10.55, 27.05], [-5.06, 9.12, 29.08], [0.03, 0.11, 29.6], [-0.13, 3.54, 29.16], [1.58, 5.14, 29.59], [-0.01, 1.75, 7.41], [-1.68, 6.74, 7.18], [-1.68, 3.19, 7.61], [-0.01, 4.77, 7.62], [-1.69, 3.31, 9.69], [0.0, 1.27, 9.86], [-0.0, 4.92, 9.82], [-1.69, 6.38, 9.98], [-0.0, 4.93, 12.11], [-1.68, 2.92, 12.27], [-1.68, 6.46, 12.27], [-0.0, 0.91, 12.43], [-1.68, 6.54, 14.55], [-0.0, 4.52, 14.71], [-0.0, 0.99, 14.71], [-1.68, 2.51, 14.87], [-0.0, 1.07, 16.98], [-1.68, 6.13, 17.15], [-1.68, 2.59, 17.15], [-0.0, 4.11, 17.31], [-1.68, 2.67, 19.42], [-0.0, 0.66, 19.58], [-0.0, 4.2, 19.58], [-1.68, 5.72, 19.74], [-0.0, 4.28, 21.86], [-1.68, 2.26, 22.02], [-1.68, 5.8, 22.02], [-0.0, 0.25, 22.18], [-1.68, 5.88, 24.3], [-0.0, 3.87, 24.46], [-0.0, 0.33, 24.46], [-1.68, 1.85, 24.62], [-0.01, 0.41, 26.75], [-1.68, 5.53, 26.89], [-1.71, 1.87, 26.89], [0.01, 3.5, 27.06], [-1.67, 2.04, 29.06], [-0.05, 7.19, 29.78], [-3.35, 3.59, 29.12], [-1.73, 5.0, 29.28], [1.21, 7.59, 56.82], [-1.17, 6.53, 56.6], [1.76, 7.42, 54.37], [-4.28, 12.03, 54.14], [0.06, 8.01, 51.35], [0.74, 5.55, 51.08], [-3.05, 13.51, 48.88], [1.32, 5.35, 48.6], [1.15, 7.54, 45.94], [-1.21, 6.45, 45.66], [1.74, 7.34, 43.46], [-4.32, 11.96, 43.18], [0.06, 8.01, 40.52], [0.74, 5.55, 40.24], [-3.05, 13.51, 38.04], [1.32, 5.35, 37.77], [1.21, 7.45, 34.95], [-1.17, 6.43, 34.87], [1.71, 7.31, 32.39], [2.07, 4.82, 31.39], [-0.48, 4.06, 56.82], [0.51, 10.07, 56.6], [0.08, 3.88, 54.37], [-5.97, 8.5, 54.14], [-1.62, 4.47, 51.35], [-0.95, 2.01, 51.08], [-4.74, 9.97, 48.88], [-0.36, 1.82, 48.6], [-0.53, 4.0, 45.94], [0.47, 9.99, 45.66], [0.05, 3.8, 43.46], [-6.01, 8.43, 43.18], [-1.62, 4.47, 40.52], [-0.95, 2.01, 40.24], [-4.74, 9.97, 38.04], [-0.36, 1.82, 37.77], [-0.53, 3.92, 34.92], [0.46, 9.95, 34.68], [-0.11, 3.7, 32.32], [-5.97, 8.4, 32.46], [-4.69, 5.83, 56.82], [-3.7, 11.84, 56.6], [-4.13, 5.65, 54.37], [-0.07, 10.26, 54.14], [-5.84, 6.24, 51.35], [-1.79, 10.86, 51.08], [-2.21, 4.67, 48.88], [-1.21, 10.66, 48.6], [-4.75, 5.77, 45.94], [-3.74, 11.76, 45.66], [-4.16, 5.57, 43.46], [-0.11, 10.19, 43.18], [-5.84, 6.24, 40.52], [-1.79, 10.86, 40.24], [-2.21, 4.67, 38.04], [-1.21, 10.66, 37.77], [-4.96, 5.72, 35.25], [-3.8, 11.78, 34.74], [-4.13, 5.61, 32.67], [-0.21, 10.22, 32.29], [-3.0, 9.36, 56.82], [-5.38, 8.3, 56.6], [-2.45, 9.19, 54.37], [-1.75, 6.73, 54.14], [-4.15, 9.78, 51.35], [-3.47, 7.32, 51.08], [-0.53, 8.21, 48.88], [-2.89, 7.12, 48.6], [-3.06, 9.31, 45.94], [-5.43, 8.22, 45.66], [-2.48, 9.11, 43.46], [-1.8, 6.66, 43.18], [-4.15, 9.78, 40.52], [-3.47, 7.32, 40.24], [-0.53, 8.21, 38.04], [-2.89, 7.12, 37.77], [-3.18, 9.42, 35.15], [-5.57, 8.26, 34.86], [-2.55, 9.09, 32.58], [-1.8, 6.63, 32.53]], "relaxed_positions_A": [[-0.01, 8.83, 7.41], [-5.05, 6.74, 7.18], [-1.68, 10.27, 7.61], [-3.38, 4.77, 7.62], [-1.69, 10.39, 9.69], [0.0, 8.35, 9.86], [-3.37, 4.92, 9.82], [-5.06, 6.38, 9.98], [-3.37, 4.93, 12.11], [-1.68, 10.0, 12.27], [-5.05, 6.46, 12.27], [0.0, 7.98, 12.43], [-5.05, 6.54, 14.55], [-3.37, 4.52, 14.71], [0.0, 8.06, 14.71], [-1.68, 9.59, 14.87], [0.0, 8.14, 16.98], [-5.05, 6.13, 17.15], [-1.68, 9.67, 17.15], [-3.37, 4.11, 17.31], [-1.68, 9.75, 19.42], [0.0, 7.73, 19.58], [-3.37, 4.2, 19.58], [-5.05, 5.72, 19.74], [-3.37, 4.28, 21.86], [-1.68, 9.34, 22.02], [-5.05, 5.8, 22.02], [0.0, 7.32, 22.18], [-5.05, 5.88, 24.3], [-3.37, 3.87, 24.46], [0.0, 7.4, 24.46], [-1.68, 8.93, 24.62], [0.01, 7.49, 26.74], [-5.04, 5.53, 26.88], [-1.67, 8.92, 26.87], [0.01, 10.53, 27.02], [-1.7, 9.08, 29.08], [-3.41, 7.1, 29.75], [-3.21, 10.53, 29.13], [-1.7, 12.06, 29.29], [-3.38, 8.83, 7.41], [1.68, 6.74, 7.18], [-5.05, 10.27, 7.61], [-3.38, 11.84, 7.62], [-5.06, 10.39, 9.69], [-3.37, 8.35, 9.86], [-3.37, 12.0, 9.82], [1.68, 6.38, 9.98], [-3.37, 12.01, 12.11], [-5.05, 10.0, 12.27], [1.68, 6.46, 12.27], [-3.37, 7.98, 12.43], [1.68, 6.54, 14.55], [-3.37, 11.6, 14.71], [-3.37, 8.06, 14.71], [-5.05, 9.59, 14.87], [-3.37, 8.14, 16.98], [1.68, 6.13, 17.15], [-5.05, 9.67, 17.15], [-3.37, 11.19, 17.31], [-5.05, 9.75, 19.42], [-3.37, 7.73, 19.58], [-3.37, 11.27, 19.58], [1.68, 5.72, 19.74], [-3.37, 11.35, 21.86], [-5.05, 9.34, 22.02], [1.68, 5.8, 22.02], [-3.37, 7.32, 22.18], [1.68, 5.88, 24.3], [-3.37, 10.94, 24.46], [-3.37, 7.4, 24.46], [-5.05, 8.93, 24.62], [-3.37, 7.5, 26.72], [1.69, 5.53, 26.99], [-5.05, 8.95, 26.93], [-3.35, 10.54, 27.06], [-5.06, 9.14, 29.09], [0.04, 0.12, 29.58], [-0.12, 3.53, 29.14], [1.59, 5.13, 29.63], [-0.01, 1.75, 7.41], [-1.68, 6.74, 7.18], [-1.68, 3.19, 7.61], [-0.01, 4.77, 7.62], [-1.69, 3.31, 9.69], [0.0, 1.27, 9.86], [-0.0, 4.92, 9.82], [-1.69, 6.38, 9.98], [0.0, 4.93, 12.11], [-1.68, 2.92, 12.27], [-1.68, 6.46, 12.27], [0.0, 0.91, 12.43], [-1.68, 6.54, 14.55], [0.0, 4.52, 14.71], [0.0, 0.99, 14.71], [-1.68, 2.51, 14.87], [0.0, 1.07, 16.98], [-1.68, 6.13, 17.15], [-1.68, 2.59, 17.15], [0.0, 4.11, 17.31], [-1.68, 2.67, 19.42], [0.0, 0.66, 19.58], [0.0, 4.2, 19.58], [-1.68, 5.72, 19.74], [0.0, 4.28, 21.86], [-1.68, 2.26, 22.02], [-1.68, 5.8, 22.02], [0.0, 0.25, 22.18], [-1.68, 5.88, 24.3], [0.0, 3.87, 24.46], [0.0, 0.33, 24.46], [-1.68, 1.85, 24.62], [-0.0, 0.41, 26.76], [-1.69, 5.54, 26.9], [-1.7, 1.87, 26.88], [-0.0, 3.5, 27.06], [-1.67, 2.05, 29.08], [-0.04, 7.22, 29.77], [-3.35, 3.61, 29.11], [-1.73, 5.01, 29.3], [1.18, 7.59, 56.82], [-1.2, 6.53, 56.61], [1.73, 7.42, 54.38], [-4.31, 12.03, 54.15], [0.03, 8.01, 51.36], [0.71, 5.55, 51.09], [-3.08, 13.51, 48.88], [1.29, 5.35, 48.61], [1.12, 7.54, 45.94], [-1.24, 6.45, 45.67], [1.71, 7.34, 43.47], [-4.35, 11.96, 43.19], [0.03, 8.01, 40.52], [0.71, 5.55, 40.25], [-3.08, 13.51, 38.05], [1.29, 5.35, 37.77], [1.2, 7.48, 34.96], [-1.18, 6.44, 34.92], [1.65, 7.37, 32.46], [2.06, 4.81, 31.39], [-0.51, 4.05, 56.82], [0.48, 10.07, 56.61], [0.05, 3.88, 54.38], [-6.0, 8.49, 54.15], [-1.65, 4.47, 51.36], [-0.98, 2.01, 51.09], [-4.77, 9.97, 48.88], [-0.39, 1.81, 48.61], [-0.56, 4.0, 45.94], [0.44, 9.99, 45.67], [0.02, 3.8, 43.47], [-6.04, 8.42, 43.19], [-1.65, 4.47, 40.52], [-0.98, 2.01, 40.25], [-4.77, 9.97, 38.05], [-0.39, 1.81, 37.77], [-0.54, 3.93, 34.92], [0.43, 9.98, 34.75], [-0.22, 3.73, 32.37], [-6.07, 8.46, 32.47], [-4.72, 5.82, 56.82], [-3.73, 11.84, 56.61], [-4.16, 5.65, 54.38], [-0.1, 10.26, 54.15], [-5.87, 6.24, 51.36], [-1.82, 10.86, 51.09], [-2.24, 4.67, 48.88], [-1.24, 10.66, 48.61], [-4.77, 5.77, 45.94], [-3.77, 11.76, 45.67], [-4.19, 5.57, 43.47], [-0.14, 10.19, 43.19], [-5.87, 6.24, 40.52], [-1.82, 10.86, 40.25], [-2.24, 4.67, 38.05], [-1.24, 10.66, 37.77], [-4.93, 5.76, 35.22], [-3.81, 11.82, 34.82], [-4.15, 5.64, 32.7], [-0.22, 10.24, 32.33], [-3.03, 9.36, 56.82], [-5.41, 8.3, 56.61], [-2.48, 9.19, 54.38], [-1.78, 6.72, 54.15], [-4.18, 9.77, 51.36], [-3.5, 7.32, 51.09], [-0.56, 8.2, 48.88], [-2.92, 7.12, 48.61], [-3.09, 9.31, 45.94], [-5.46, 8.22, 45.67], [-2.51, 9.1, 43.47], [-1.83, 6.65, 43.19], [-4.18, 9.77, 40.52], [-3.5, 7.32, 40.25], [-0.56, 8.2, 38.05], [-2.92, 7.12, 37.77], [-3.17, 9.45, 35.12], [-5.57, 8.29, 34.89], [-2.58, 9.12, 32.62], [-1.8, 6.65, 32.58]], "largest_force_eV_per_A": 0.047}, "notes_on_the_results": {"warnings": ["The calculated cell of GeSe differs in shape from its measured one by over 5%, so the fit and the strains may not be the real crystal's."]}, "run_times": ["structure search with the learned potential PET-MAD and D3 (200 atoms): 288 s on 16 vCPUs (Intel Xeon).", "r²SCAN+rVV10 potentials and edges of a bulk crystal in our DFT code, 2 runs (4 to 8 atoms): 5 to 7 s each on 16 vCPUs (AMD EPYC).", "HSE06 band edges of a bulk crystal in our DFT code, 2 runs (4 to 8 atoms): 10 to 13 s each on 16 vCPUs (AMD EPYC).", "r²SCAN+rVV10 relaxation of a slab in our DFT code, 3 runs (80 to 200 atoms): 67 to 2,042 s each on 16 vCPUs (AMD EPYC, Intel Xeon).", "r²SCAN+rVV10 single point of a slab in our DFT code, 3 runs (80 to 200 atoms): 52 to 525 s each on 16 vCPUs (AMD EPYC, Intel Xeon)."]}